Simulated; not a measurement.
{"material": "CaSi on InAlAs₂(110)", "family": "semiconductors under one contact", "design": {"semiconductor": "InAlAs2", "face": "(110)", "contact": "CaSi"}, "name": "CaSi on InAlAs₂(110)", "semiconductor": "InAlAs2", "semiconductor_face": "(110)", "contact": "CaSi", "contact_structure": "CrB type", "contact_space_group": "Cmcm", "spin": "none, so any magnetic order is left out", "terminating_element": null, "segregated_element": null, "method": "Periodic cells of alternating semiconductor and contact, each with two interfaces and its own orientation of the contact, which takes the strain. The learned potential PET-MAD chose each cell's endings and arrangement. Our DFT code then relaxed all but the semiconductor's middle in r²SCAN (PAW, 480 eV). A barrier joins r²SCAN's Fermi level to the bulk's HSE06 band edges through the electrostatic potential in that middle, with spin–orbit coupling in the valence edge. It and the interface energy are means of the cell's two interfaces. The interface energy is against the bulk semiconductor and the strained contact, whose strain energy is the learned potential's, at the chemical potentials given, which are in the middle of any range that is left free, and against the pure element for any added atoms. That with no reservoir has each cell at the potentials that favour it least, of those that the two crystals allow with the difference between the two mixed elements held as given. A relaxation has settled once its forces are under 0.12 eV/Å and the next step promises under 0.03 eV, or once they are under 0.35 eV/Å and two steps have gained under 0.03 eV.", "check_against_measurements": {"summary": "The calculated electron barriers were compared with 84 published values, for cleanly laid metals and a few silicides on 16 semiconductors, and their difference between two semiconductors under one contact was 0.42 eV off (root mean square), or 0.38 eV without two partly finished cases. Diamond, SiC, GaN and ZnO were then set aside, as their barriers had been 0.6 to 1.2 eV off in separate checks of changing the contact, and on the other eleven it was 0.30 eV off, against 0.58 eV for predicting none, with barriers that were 0.16 eV too low on average, and nearly 0.4 eV on ZnS, ZnTe and CdTe. The difference between two contacts on one III–V crystal was worse than predicting none, and so was that between two nitrides or other such compounds on Si or Ge. On Ge, counting a later comparison, six of the seven contacts that were calculated under 0.35 eV measure 0.49 to 0.60. The ordered alloys, InAs, GaSb, AlSb, AlP, BP, BAs, BeTe, CdSe, the polar faces of CdS, compound contacts on any of these but Si and Ge, hole barriers, interface energies and the effect of changing the face are unchecked.", "properties": {"electron barrier": {"bar": "missed, with an error in a change of 0.42 eV, against a bar of 0.40 and 1.50 for predicting no change, once two partly finished cases are counted", "least_change_taken_as_resolved": "0.45 eV"}}, "failed": {"a barrier's change between two contacts on one III–V crystal": "an error in a change of 0.22 eV, against a bar of 0.40 and 0.17 for predicting no change", "a barrier's change between two nitrides or other such compounds on Si or Ge": "an error in a change of 0.36 eV, against a bar of 0.40 and 0.26 for predicting no change"}}, "notes": ["arsenic's chemical potential is against its layers as r²SCAN relaxed them, which lie much further apart than in grey arsenic", "every interface is clean and at 0 K; the search lets the outer 3 to 4 Å of each crystal mix, which for a reactive metal can take up most or all of the contact, as that may be only 11 Å thick", "the search is short and can miss the lowest arrangement, and the barriers have no image lowering or band bending", "the k-mesh is shifted to leave out the zone's centre, so states at a band's very edge aren't sampled; a negative barrier means that the Fermi level lies in the band, and its size is rough", "VASP supplied the band edges' small steps from the k-mesh to the true extrema, and the spin–orbit shift", "the two mixed elements' chemical potentials differ as the energies of formation of InAs and AlAs do, or as nearly as the contact allows", "InAlAs₂ is an ordered crystal, which stands for the alloy with equal parts"], "caution": "Some of these results are doubtful; see the notes after them.", "electron_barrier_eV": -0.35, "hole_barrier_eV": 1.71, "hse06_band_gap_eV": 1.36, "interface_energy_J_per_m2": -0.8, "interface_energy_with_no_reservoir_J_per_m2": -0.02, "values_are": "means over the cells", "cells_without_a_result": 0, "barrier_standard_error_eV": 0.18, "barrier_standard_error_is": "from the difference between a cell's two interfaces", "chemical_potentials_against_the_elements_eV": {"In": -0.37, "Al": -0.85, "As": -0.37, "Ca": -0.61, "Si": -0.61}, "cells": [{"contact_face": "(110)", "contact_strains_percent": [6.6, 1.6], "area_angstrom2": 49.0, "formula": "Al12As26Ca18In11Si12", "electron_barrier_eV": -0.35, "hole_barrier_eV": 1.71, "interface_energy_J_per_m2": -0.8, "rough_electron_barriers_at_the_semiconductors_upper_and_lower_faces_from_the_field_in_its_middle_eV": [-0.53, -0.17], "k_mesh": [4, 4, 1], "largest_force_eV_per_angstrom": 0.08, "relaxation_settled": true, "thickest_mixed_layer_angstrom": 1.7, "contact_atoms": 30, "contact_atoms_over_3.6_angstrom_from_the_semiconductors": 20, "structure_from_the_learned_potential": {"lattice_angstrom": [[4.156, 5.901, 0.0], [-4.156, 5.901, 0.0], [-0.012, 1.259, 40.764]], "species": ["Si", "Si", "Si", "Si", "Ca", "Ca", "Ca", "Ca", "As", "As", "Ca", "As", "As", "Al", "Al", "As", "As", "In", "In", "Al", "Al", "As", "As", "As", "As", "In", "In", "Al", "As", "Al", "As", "As", "As", "In", "In", "Al", "As", "Al", "As", "As", "As", "In", "In", "Al", "As", "Al", "As", "As", "As", "In", "In", "Al", "Al", "As", "As", "Ca", "As", "As", "In", "Ca", "Ca", "Ca", "Ca", "Si", "Si", "Si", "Si", "Ca", "Ca", "Ca", "Ca", "Si", "Si", "Si", "Si", "Ca", "Ca", "Ca", "Ca"], "cartesian_positions_angstrom": [[0.004, 3.124, -17.271], [0.008, 9.025, -17.27], [-2.071, 7.729, -16.618], [2.085, 7.734, -16.598], [2.085, 4.772, -15.564], [-2.07, 4.753, -15.543], [0.1, 1.941, -14.14], [-0.09, 7.843, -14.138], [0.08, 4.879, -13.58], [-0.065, 10.781, -13.582], [-2.069, 4.301, -11.915], [-2.071, 7.373, -11.664], [2.084, 7.459, -11.528], [4.032, 6.052, -11.4], [0.138, 6.053, -11.397], [-0.002, 4.566, -9.376], [0.015, 10.468, -9.377], [-2.072, 8.838, -9.501], [2.083, 8.78, -9.182], [0.054, 11.788, -7.268], [-0.05, 5.886, -7.268], [-2.075, 7.3, -7.338], [2.08, 7.163, -7.207], [0.0, 10.455, -5.194], [0.0, 4.554, -5.194], [2.078, 2.951, -5.194], [2.078, 8.852, -5.194], [4.156, 5.901, -3.117], [-2.078, 7.249, -3.117], [0.0, 5.901, -3.117], [2.078, 7.249, -3.117], [0.0, 10.455, -1.039], [0.0, 4.554, -1.039], [2.078, 2.951, -1.039], [2.078, 8.852, -1.039], [4.156, 5.901, 1.039], [-2.078, 7.249, 1.039], [0.0, 5.901, 1.039], [2.078, 7.249, 1.039], [0.0, 10.455, 3.117], [0.0, 4.554, 3.117], [2.078, 2.951, 3.117], [2.078, 8.852, 3.117], [4.156, 5.901, 5.194], [-2.078, 7.249, 5.194], [0.0, 5.901, 5.194], [2.078, 7.249, 5.194], [0.005, 4.61, 7.341], [-0.013, 10.51, 7.342], [-2.084, 8.843, 7.165], [2.073, 8.878, 7.28], [-0.106, 6.126, 9.357], [-4.06, 6.128, 9.358], [2.072, 7.406, 9.471], [-2.082, 7.436, 9.467], [2.075, 4.203, 9.972], [-0.073, 4.96, 11.542], [0.06, 10.866, 11.544], [-2.085, 3.173, 11.687], [-2.083, 6.672, 12.788], [2.07, 6.355, 13.042], [-0.096, 3.777, 14.227], [0.082, 9.678, 14.227], [0.016, 0.84, 15.339], [-0.03, 6.741, 15.34], [-2.084, 5.373, 15.838], [2.072, 5.332, 15.862], [2.072, 8.28, 17.107], [-2.085, 8.298, 17.088], [-0.013, 5.583, 18.223], [0.001, 11.484, 18.224], [-0.009, 2.61, 19.422], [-0.005, 8.511, 19.422], [-2.083, 7.162, 19.988], [2.073, 7.159, 19.992], [-2.084, 4.184, 21.204], [2.072, 4.185, 21.2], [-0.006, 7.396, 22.331], [-0.006, 1.495, 22.331]]}, "structure_relaxed_in_r2scan": {"lattice_angstrom": [[4.156, 5.901, 0.0], [-4.156, 5.901, 0.0], [-0.014, 1.269, 40.752]], "species": ["Si", "Si", "Si", "Si", "Ca", "Ca", "Ca", "Ca", "As", "As", "Ca", "As", "As", "Al", "Al", "As", "As", "In", "In", "Al", "Al", "As", "As", "As", "As", "In", "In", "Al", "As", "Al", "As", "As", "As", "In", "In", "Al", "As", "Al", "As", "As", "As", "In", "In", "Al", "As", "Al", "As", "As", "As", "In", "In", "Al", "Al", "As", "As", "Ca", "As", "As", "In", "Ca", "Ca", "Ca", "Ca", "Si", "Si", "Si", "Si", "Ca", "Ca", "Ca", "Ca", "Si", "Si", "Si", "Si", "Ca", "Ca", "Ca", "Ca"], "cartesian_positions_angstrom": [[0.006, 3.122, -17.235], [0.01, 9.024, -17.236], [-2.07, 7.763, -16.613], [2.086, 7.775, -16.582], [2.085, 4.789, -15.574], [-2.07, 4.769, -15.55], [0.097, 1.955, -14.201], [-0.082, 7.856, -14.201], [0.094, 4.886, -13.566], [-0.078, 10.787, -13.567], [-2.07, 4.276, -11.954], [-2.071, 7.348, -11.659], [2.084, 7.443, -11.496], [4.033, 6.043, -11.412], [0.136, 6.043, -11.411], [-0.002, 4.574, -9.364], [0.012, 10.475, -9.364], [-2.073, 8.833, -9.526], [2.082, 8.783, -9.188], [0.053, 11.793, -7.285], [-0.048, 5.892, -7.285], [-2.075, 7.307, -7.322], [2.08, 7.172, -7.189], [0.0, 10.455, -5.194], [0.0, 4.554, -5.194], [2.078, 2.951, -5.194], [2.078, 8.852, -5.194], [4.156, 5.901, -3.117], [-2.078, 7.249, -3.117], [0.0, 5.901, -3.117], [2.078, 7.249, -3.117], [0.0, 10.455, -1.039], [0.0, 4.554, -1.039], [2.078, 2.951, -1.039], [2.078, 8.852, -1.039], [4.156, 5.901, 1.039], [-2.078, 7.249, 1.039], [0.0, 5.901, 1.039], [2.078, 7.249, 1.039], [0.0, 10.455, 3.117], [0.0, 4.554, 3.117], [2.078, 2.951, 3.117], [2.078, 8.852, 3.117], [4.156, 5.901, 5.194], [-2.078, 7.249, 5.194], [0.0, 5.901, 5.194], [2.078, 7.249, 5.194], [0.004, 4.618, 7.322], [-0.01, 10.519, 7.322], [-2.081, 8.861, 7.163], [2.075, 8.876, 7.298], [-0.101, 6.124, 9.361], [-4.064, 6.124, 9.362], [2.073, 7.385, 9.449], [-2.082, 7.427, 9.404], [2.072, 4.169, 10.044], [-0.095, 4.98, 11.533], [0.082, 10.882, 11.534], [-2.084, 3.184, 11.695], [-2.084, 6.665, 12.91], [2.071, 6.348, 13.068], [-0.085, 3.777, 14.258], [0.073, 9.679, 14.259], [0.01, 0.801, 15.331], [-0.023, 6.702, 15.331], [-2.084, 5.409, 15.809], [2.072, 5.383, 15.869], [2.071, 8.273, 17.131], [-2.084, 8.302, 17.09], [-0.009, 5.593, 18.212], [-0.004, 11.494, 18.212], [-0.004, 2.58, 19.437], [-0.009, 8.481, 19.437], [-2.084, 7.188, 19.976], [2.072, 7.19, 19.992], [-2.084, 4.178, 21.224], [2.071, 4.179, 21.22], [-0.007, 7.414, 22.337], [-0.006, 1.513, 22.338]]}}], "notes_on_the_results": {"notes": ["in cell 1 the two interfaces together are rich in the semiconductor's anions, as the search could choose among a face's endings and add atoms; a real contact with fewer to draw on could have another barrier", "at electron barriers under 0.08 eV the Fermi level is inside r²SCAN's own conduction band, whose electrons may hold the barrier up", "in its cell the two crystals have mixed, so the interface isn't abrupt: the barrier there is that of the mixed layer found, and not of the contact's own crystal and face, and the interface energy includes the heat of that reaction, as far as this thin cell and short search let it go", "the search could add or remove atoms at the chemical potentials given, as if from a reservoir, and the interface energy includes what that gained; had the two crystals been their only source, with pure elements left over or the alloy's proportions shifted, the same cells would give −0.02 J/m², or less if those elements reacted in turn"]}, "run_times": ["structure search with the learned potential PET-MAD, 7 runs (79 to 158 atoms): 224 to 775 s each on 16 vCPUs (AMD EPYC, Intel Xeon).", "r²SCAN relaxation in our DFT code (79 atoms): 54 s on 16 vCPUs (AMD EPYC).", "r²SCAN single point in our DFT code (79 atoms): 172 s on 16 vCPUs (AMD EPYC)."]}